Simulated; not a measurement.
{"formula": "Sr(OH)Cl·4H2O", "space_group": "P-1", "property": "large polarons", "method": {"name": "r²SCAN+rVV10, by Fröhlich's model and Feynman's solution of it, from the band masses, the Born charges and the vibrations at Γ, with the response to a field in r²SCAN", "program": "dft", "known_error": "In our tests on six simple semiconductors and halides, the electrons' coupling lay within 20% of the value that follows from measurements in five (listed by Devreese, arXiv:cond-mat/0004497) and was half of it in CuCl (whose measured phonon we took from memory), and holes, edges of d or f bands and compounds of Pb, Bi or Po weren't tested."}, "notes": ["Masses are in electron masses, at the polar phonons' energy from each band edge, and α is the Fröhlich coupling. The model leaves out short-range forces, which can trap a carrier whatever its α.", "Here k is in the reciprocal vectors of the cell that is given.", "The remaining notes are on the crystal's structure and ground state.", "The gap in r²SCAN+rVV10 is typically 20 to 30% too narrow, by our tests."], "values": {"electron_frohlich_coupling": 3.94, "electron_polaron_binding_meV": 193, "electron_polaron_mass_m_e": 1.3, "hole_frohlich_coupling": null, "hole_polaron_binding_meV": null, "hole_polaron_mass_m_e": null, "mean_longitudinal_polar_phonon_meV": 46}, "structure": {"cell": {"a": 5.94, "b": 7.181, "c": 7.618, "alpha": 89.89, "beta": 72.02, "gamma": 88.76}, "sites": [["Sr", "2i", 0.1729, 0.4488, 0.2158], ["O", "2i", 0.1449, 0.6656, 0.9354], ["O", "2i", 0.1786, 0.669, 0.4989], ["O", "2i", 0.1943, 0.3123, 0.6844], ["O", "2i", 0.4611, 0.3272, 0.903], ["O", "2i", 0.4789, 0.2997, 0.351], ["H", "2i", 0.1123, 0.7931, 0.9797], ["H", "2i", 0.1179, 0.1914, 0.7033], ["H", "2i", 0.153, 0.7935, 0.4576], ["H", "2i", 0.2947, 0.674, 0.8275], ["H", "2i", 0.3053, 0.3112, 0.5523], ["H", "2i", 0.3152, 0.682, 0.5501], ["H", "2i", 0.365, 0.3193, 0.8169], ["H", "2i", 0.4626, 0.7952, 0.1031], ["H", "2i", 0.4549, 0.1701, 0.3283], ["Cl", "2i", 0.1633, 0.0084, 0.2125]], "relaxed_in": "r²SCAN+rVV10", "starting_structure": "a calculated one from the Materials Project"}, "ground_state": {"method": "r²SCAN+rVV10", "program": "dft", "energy_above_hull_meV_per_atom": 0, "magnetic_order": "none"}, "notes_on_the_results": {"notes": ["ε∞ is 2.42 and ε₀ is 8.12, and 1/ε∞ − 1/ε₀, as a mean over directions, is 0.282. The longitudinal polar modes that screen most lie between 13 and 211 meV. One mean stands for them only roughly.", "Electrons, at Γ: the conductivity mass is 0.51, and α uses ⟨√m⟩² = 0.52. Summed over the polar modes, α is 3.94, and with a mean phonon of 46 meV the length √(ħ/2mω) is 12.6 Å. The polaron is bound by 193 meV, and its mass is 1.3.", "Holes, at a point near k = (0.39, 0.11, 0.13): the conductivity mass is 10, and α uses ⟨√m⟩² = 13. Summed over the polar modes, α is 19.54, and with a mean phonon of 47 meV the length √(ħ/2mω) is 2.5 Å. The polaron is bound by 2020 meV, and its mass is 40000. With the band's anisotropy, the coupling is taken to add to the polaron's mass as α = 21.57 would in a round band. By direction and band, the masses run from about 7.2 to 27 or more, so one mass stands for them only roughly. The polaron's binding and mass are unsure, since so strongly coupled a carrier may well trap itself and hop, which a large polaron's model doesn't describe. None of these numbers for the holes counts as a value, since in r²SCAN+rVV10 another valley at a point near k = (0.03, −0.07, 0.01), or a flat stretch of the band, lies within 0.05 eV of their edge, and the model leaves that out."]}, "run_times": {"this_property": ["r²SCAN+rVV10 finite-difference Γ-point phonons with their ground state (32 atoms, 36 k-points): 8.5 min on 16 vCPUs (Intel Xeon).", "r²SCAN DFPT permittivity and Born charges with their ground state (32 atoms, 36 k-points, further k-points of its own for the field's response): 15 s on 16 vCPUs (Intel Xeon).", "r²SCAN+rVV10 single point with band energies, 5 runs (32 atoms, 36 k-points): from 8 s (bands at 1 k-point) to 30 s (bands at 393 k-points) on 16 vCPUs (Intel Xeon), summing to 94 s.", "Together these used 2.8 vCPU-hours."]}}